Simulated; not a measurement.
{"formula": "CrO3", "space_group": "Ama2", "property": "Raman spectrum", "method": {"name": "harmonic modes at Γ, from force constants by displacements in r²SCAN+rVV10, and Born charges and Raman tensors by perturbation theory in r²SCAN, with Placzek's formula for a powder's areas at 532 nm and 300 K, off resonance", "program": "The DFT code, with our own scripts for the modes, their symmetries and their areas", "known_error": "In our tests on 40 insulators, half of 110 measured Raman lines were met within 1.4%, and nine in ten within 7%; the line of largest area was the one that is measured strongest in 8 of 10 crystals (whose spectra we took from memory), and no efficiency was set against a measured one."}, "notes": ["Strongest means of largest area. Widths aren't calculated, and a narrow line may stand taller.", "Only a few kinds of bond are examined in naming a mode's motion, so it may also stretch others.", "The remaining notes are on the crystal's structure and ground state.", "The gap in r²SCAN+rVV10 is typically 20 to 30% too narrow, by our tests."], "caution": "Some of these results are doubtful; see the notes after them.", "values": {"lines_allowed_by_symmetry": 21, "strongest_line_cm-1": 1068, "strongest_line_percent_of_area": 26, "strongest_line_efficiency_1e-9_per_cm_per_sr": 590, "total_efficiency_1e-9_per_cm_per_sr": 2300, "lines": [{"frequency_cm-1": 80, "symmetry": "B2", "area_percent_of_strongest": 5, "kinetic_energy_and_motion": "O 70%, Cr 30%"}, {"frequency_cm-1": 87, "symmetry": "B1", "area_percent_of_strongest": 11, "kinetic_energy_and_motion": "O 99%"}, {"frequency_cm-1": 103, "symmetry": "A2", "area_percent_of_strongest": 5, "kinetic_energy_and_motion": "O 92%"}, {"frequency_cm-1": 124, "symmetry": "A1", "area_percent_of_strongest": 28, "kinetic_energy_and_motion": "O 85%"}, {"frequency_cm-1": 225, "symmetry": "A2", "area_percent_of_strongest": 20, "kinetic_energy_and_motion": "O 93%"}, {"frequency_cm-1": 229, "symmetry": "B2", "area_percent_of_strongest": 16, "kinetic_energy_and_motion": "O 67%, Cr 33%"}, {"frequency_cm-1": 242, "symmetry": "B1", "area_percent_of_strongest": 40, "kinetic_energy_and_motion": "O 98%"}, {"frequency_cm-1": 252, "symmetry": "A1", "area_percent_of_strongest": 23, "kinetic_energy_and_motion": "O 60%, Cr 40%"}, {"frequency_cm-1": 330, "symmetry": "B2", "area_percent_of_strongest": "<1", "kinetic_energy_and_motion": "O 90%"}, {"frequency_cm-1": 339, "symmetry": "B1", "area_percent_of_strongest": 2, "kinetic_energy_and_motion": "O 73%, Cr 27%"}, {"frequency_cm-1": 351, "symmetry": "A2", "area_percent_of_strongest": 3, "kinetic_energy_and_motion": "O 90%"}, {"frequency_cm-1": 398, "symmetry": "A1", "area_percent_of_strongest": 8, "kinetic_energy_and_motion": "O 94%"}, {"frequency_cm-1": 427, "symmetry": "B2", "area_percent_of_strongest": 11, "kinetic_energy_and_motion": "O 82%, Cr 18%"}, {"frequency_cm-1": 513, "symmetry": "A1", "area_percent_of_strongest": 50, "kinetic_energy_and_motion": "O 64%, Cr 36%"}, {"frequency_cm-1": 585, "symmetry": "A2", "area_percent_of_strongest": "<1", "kinetic_energy_and_motion": "Cr 75%, O 25%"}, {"frequency_cm-1": 690, "symmetry": "B1", "area_percent_of_strongest": 3, "kinetic_energy_and_motion": "O 82%, Cr 18%; stretches Cr–O"}, {"frequency_cm-1": 924, "symmetry": "B2", "area_percent_of_strongest": "<1", "kinetic_energy_and_motion": "O 89%; stretches Cr–O"}, {"frequency_cm-1": 1039, "symmetry": "B2", "area_percent_of_strongest": 14, "kinetic_energy_and_motion": "O 82%, Cr 18%; stretches Cr–O"}, {"frequency_cm-1": 1041, "symmetry": "A1", "area_percent_of_strongest": 26, "kinetic_energy_and_motion": "O 70%, Cr 30%; stretches Cr–O"}, {"frequency_cm-1": 1056, "symmetry": "B2", "area_percent_of_strongest": 14, "kinetic_energy_and_motion": "O 73%, Cr 27%; stretches Cr–O"}, {"frequency_cm-1": 1068, "symmetry": "A1", "area_percent_of_strongest": 100, "kinetic_energy_and_motion": "O 79%, Cr 21%; stretches Cr–O"}], "optical_modes_by_where_symmetry_allows_them": {"Raman": "4A2", "Raman and infrared": "6A1 + 4B1 + 7B2"}, "mean_electronic_permittivity": 4.04}, "structure": {"cell": {"a": 5.684, "b": 8.253, "c": 4.683}, "sites": [["Cr", "4b", 0.25, 0.1033, 0], ["O", "4a", 0, 0, 0.1158], ["O", "4b", 0.25, 0.1192, 0.6679], ["O", "4b", 0.25, 0.2778, 0.1313]], "relaxed_in": "r²SCAN+rVV10", "starting_structure": "a calculated one from the Materials Project"}, "ground_state": {"method": "r²SCAN+rVV10", "program": "dft", "energy_above_hull_meV_per_atom": 43, "magnetic_order": "none"}, "notes_on_the_results": {"notes": ["In the vibration at 1068 cm⁻¹, with the largest move of an atom taken as 0.1 Å, the first-order changes of length include −0.02 to +0.13 Å for Cr–O (1.56 to 1.74 Å long, and changing most at 1.56).", "For the three strongest lines, the sites with at least 15% of the kinetic energy are: O2 (55%), O3 (24%) and Cr (21%) in the A1 line at 1068 cm⁻¹; O1 (37%) and Cr (36%) in the A1 line at 513 cm⁻¹; O2 (74%) and O3 (19%) in the B1 line at 242 cm⁻¹. An element's sites are numbered in the structure's order.", "With a least direct gap of only 2.31 eV in r²SCAN+rVV10, the Raman strengths are rough, and in our test a gap of 1.2 eV gave ZnO the wrong strongest line. They grow fast as a gap narrows, so any error in the gap shows in them, and a laser of 2.33 eV that is near the real gap, or above it, gives other strengths, by resonance.", "Polar modes are given at their transverse frequencies, with only the Raman area that is scattered within about 15 cm⁻¹ of those. Their longitudinal and oblique waves scatter at other frequencies, up to 1106 cm⁻¹, and are left out of the lines, the total and the shares.", "A separate calculation of its harmonic spectrum, by frozen waves, found no imaginary mode at its own wavevectors."]}, "run_times": {"this_property": ["r²SCAN+rVV10 finite-difference Γ-point phonons with their ground state (8 atoms, 144 k-points): 34 s on 16 vCPUs (AMD EPYC).", "r²SCAN DFPT permittivity and Born charges with their ground state (8 atoms, 144 k-points, further k-points of its own for the field's response): 9 s on 16 vCPUs (AMD EPYC).", "r²SCAN DFPT Raman tensors and χ⁽²⁾ with their ground state (8 atoms, 100 k-points, further k-points of its own for the field's response): 22 s on 16 vCPUs (AMD EPYC).", "Together these used 17 vCPU-minutes."]}}